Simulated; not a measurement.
{"formula": "C10H18Cl4CoN2O2", "space_group": "P-1", "property": "refractive index and optical absorption", "method": {"name": "r²SCAN+rVV10 by independent particles, moved to HSE06's gap, without excitons, local fields, phonons or spin–orbit coupling", "program": "dft", "known_error": "We have no test on magnets, and in our tests on 54 other crystals with direct gaps over 1.2 eV, it missed the refractive index measured below the gap by 3% on average."}, "notes": ["The onsets share the error of HSE06's gap. In our tests on 44 magnetic insulators of 3d metals, HSE06 missed the measured gap, mostly an edge of absorption, by 0.7 eV on average, and was usually too wide.", "Coordinates of k are in the reciprocal axes of the conventional cell.", "The remaining notes are on the crystal's structure and ground state.", "Without a U, the gap in r²SCAN+rVV10 of a compound with moments on an open d shell can be several times too narrow.", "r²SCAN+rVV10 can choose the wrong magnetic order, or give one to a crystal that really has none."], "caution": "Some of these results are doubtful; see the notes after them.", "structure": {"cell": {"a": 7.318, "b": 7.877, "c": 13.708, "alpha": 91.84, "beta": 96.13, "gamma": 98.69}, "sites": [["N", "2i", 0.1335, 0.2533, 0.2058], ["N", "2i", 0.1522, 0.1526, 0.407], ["H", "2i", 0.0157, -0.0034, 0.2242], ["H", "2i", 0.0285, 0.4673, 0.2612], ["H", "2i", 0.0194, 0.0871, 0.4112], ["H", "2i", 0.0587, 0.3865, 0.4358], ["H", "2i", 0.107, 0.7352, 0.7233], ["H", "2i", 0.1628, 0.3763, 0.8809], ["H", "2i", 0.2308, 0.8381, 0.8626], ["H", "2i", 0.2367, 0.0238, 0.179], ["H", "2i", 0.2237, 0.1519, 0.4759], ["H", "2i", 0.2596, 0.9381, 0.3536], ["H", "2i", 0.2674, 0.3233, 0.2103], ["H", "2i", 0.2761, 0.4058, 0.3887], ["H", "2i", 0.2857, 0.8413, 0.5338], ["H", "2i", 0.3072, 0.3557, 0.0517], ["H", "2i", 0.3208, 0.7371, 0.1857], ["H", "2i", 0.3129, 0.9657, 0.6266], ["H", "2i", 0.3734, 0.8122, 0.0311], ["H", "2i", 0.3932, 0.143, 0.3402], ["Co", "2i", 0.3612, 0.3239, 0.678], ["C", "2i", 0.0339, 0.3353, 0.2808], ["C", "2i", 0.0464, 0.2602, 0.1045], ["C", "2i", 0.0783, 0.3295, 0.9376], ["C", "2i", 0.1141, 0.7136, 0.0847], ["C", "2i", 0.136, 0.3328, 0.3821], ["C", "2i", 0.1435, 0.7904, 0.9178], ["C", "2i", 0.1547, 0.0726, 0.2321], ["C", "2i", 0.1585, 0.3173, 0.0328], ["C", "2i", 0.2243, 0.7771, 0.0128], ["C", "2i", 0.2529, 0.0703, 0.3346], ["O", "2i", 0.188, 0.69, 0.177], ["O", "2i", 0.225, 0.9202, 0.5704], ["Cl", "2i", 0.0593, 0.2818, 0.6225], ["Cl", "2i", 0.4085, 0.1062, 0.7798], ["Cl", "2i", 0.4439, 0.5775, 0.7657], ["Cl", "2i", 0.4697, 0.708, 0.448]], "relaxed_in": "r²SCAN+rVV10", "starting_structure": "a measured one from the Crystallography Open Database"}, "values": {"refractive_index_at_long_wavelengths": 1.63, "electronic_permittivity": 2.64, "refractive_index_at_589_nm": 1.64, "refractive_index_at_589_nm_by_polarisation": {"at 15° from b": 1.57, "at 40° from a": 1.67, "at 40° from c": 1.7}, "birefringence_at_long_wavelengths": 0.122, "birefringence_at_589_nm": 0.13, "abbe_number": 51, "onset_of_direct_absorption_at_1_per_μm_eV": 4.59, "onset_above_band_gap_eV": 0.01, "onset_of_direct_absorption_at_10_per_μm_eV": 6.45, "direct_absorption_at_589_nm_per_μm": 0, "efficiency_of_an_ideal_solar_cell_0.5_μm_thick_by_direct_absorption_percent": 0.0}, "ground_state": {"method": "r²SCAN+rVV10", "program": "dft", "energy_above_hull_meV_per_atom": 138, "magnetic_order": "ferromagnetic", "kind_of_order_is_decided_in_this_method": false}, "notes_on_the_results": {"notes": ["Every transition is moved up by 2.37 eV, which makes the least direct gap 4.59 eV, as in HSE06. That is also its band gap, to within 0.02 eV.", "The transition across r²SCAN+rVV10's least direct gap, at the zone-boundary point k = (0.5, 0, −0.5), is forbidden or nearly so: its Kane energy 2|p|²/m is under 0.01 eV. The first transition at that point whose mean Kane energy is 1 eV or more lies 2.06 eV higher.", "The polarisations' onsets lie close together: their spread, from where one reaches 1 per μm to where all do, is 0.02 eV.", "Up to 12 eV, the mean ε₂, smoothed by 0.1 eV, has peaks of 2.7 at 7.2 eV, 2.8 at 7.8 eV and 1.1 at 8.8 eV.", "The shift exceeds the gap that it corrects, so the strength of the absorption near the edge is uncertain. Where that absorption is strong, the index is uncertain too, even at long wavelengths. In a magnet one shift for all transitions is crude, and those within an ion's own shell, which colour many such crystals, are missing.", "The remaining notes are on the crystal's structure and ground state.", "Its volume ends 6% smaller than in the measured structure from which it began. The calculation leaves out thermal and zero-point expansion.", "The magnetic order is undecided, since the lowest states are too close to rank with confidence.", "The gap depends on the order: in r²SCAN+rVV10 and on the same k-points, another state, with opposed spins and no net moment, has a gap that is 0.06 eV wider."]}, "run_times": {"this_property": ["HSE06 single point with band energies (74 atoms, 12 k-points, bands at 7 k-points, spin-polarised): 1.7 min on 32 vCPUs (Intel Xeon).", "r²SCAN+rVV10 single point with independent-particle optics (74 atoms, 64 k-points, 322 bands, k·p interpolation between the k-points, spin-polarised): 5.8 min on 16 vCPUs (Intel Xeon).", "r²SCAN+rVV10 single point with independent-particle optics (74 atoms, 64 k-points, 1 k-point for the optics, 107 empty bands, spin-polarised): 5.7 min on 16 vCPUs (Intel Xeon).", "Together these used 3.9 vCPU-hours."]}}